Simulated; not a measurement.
{"formula": "La3ZnGe3", "space_group": "Imm2", "property": "Bader charges", "method": {"name": "r²SCAN, with Bader's analysis of the density", "program": "our DFT code", "known_error": "In our tests on over 100 crystals, our DFT code's and VASP's mean charges of an element differed by 0.01 e in the median, and by about 0.3 e at most, in perchlorates, where our DFT code's match a calculation with all the electrons."}, "notes": ["Sites are numbered by element in the order of the structure's list, and are given only where an element's atoms differ by 0.05 e or more.", "A Bader charge is not an oxidation state: in a salt it's usually smaller, and in an alloy it also counts how the atoms share the space.", "Our own script averages the atoms' charges, and gives any maximum of the density on a bond between two like atoms of a non-metal or metalloid to those atoms.", "Electrons between the atoms, as in an electride, count as an atom's unless the density has a maximum there.", "The remaining notes are on the crystal's structure and ground state.", "r²SCAN can give a metal moments that are too large, or that the real one lacks, and can choose the wrong order."], "caution": "The crystal's structure or ground state is in some doubt; see the notes after the results.", "structure": {"cell": {"a": 4.167, "b": 4.506, "c": 18.975}, "sites": [["La", "2a", 0, 0, 0], ["La", "2a", 0, 0, 0.3697], ["La", "2b", 0, 0.5, 0.6814], ["Zn", "2b", 0, 0.5, 0.2518], ["Ge", "2a", 0, 0, 0.5414], ["Ge", "2a", 0, 0, 0.8228], ["Ge", "2b", 0, 0.5, 0.1232]], "relaxed_in": "r²SCAN", "starting_structure": "a calculated one from the Alexandria database"}, "values": {"mean_charges_e": {"La": 1.3, "Zn": -0.41, "Ge": -1.16}, "charges_of_unlike_sites_e": {"La1": 1.23, "La2": 1.26, "La3": 1.42, "Ge1": -1.15, "Ge2": -1.4, "Ge3": -0.94}, "mean_basin_volumes_Å3": {"La": 25.5, "Zn": 19.5, "Ge": 27.4}}, "ground_state": {"method": "r²SCAN", "program": "our DFT code", "energy_above_hull_meV_per_atom": 37, "magnetic_order": "antiferromagnetic", "kind_of_order_is_decided_in_this_method": false}, "notes_on_the_results": {"notes": ["The remaining notes are on the crystal's structure and ground state.", "The magnetic order is undecided, since the lowest states are too close to rank with confidence."]}, "run_times": {"this_property": ["Our DFT code, r²SCAN single point with Bader charges (14 atoms, 256 k-points, spin-polarised): 85 s on 16 vCPUs (AMD EPYC)."]}}